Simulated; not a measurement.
{"formula": "SrRh2IrGa4", "space_group": "R-3m", "property": "electric field gradients and quadrupole couplings", "method": {"name": "r²SCAN", "program": "dft", "known_error": "These runs use's own PAW data, which differ from the ground state's."}, "notes": ["The gradients are for atoms at rest. Vzz is the tensor's principal value of largest size. A coupling is the size of eQVzz/h, for the isotope's tabulated quadrupole moment Q (Stone, IAEA, INDC(NDS)-0833, 2021). A site's number counts its element's sites in the structure's order.", "Spin–orbit coupling is left out, which can move the gradients at and beside Ir. In our tests it moved some heavy elements' by next to nothing, and Bi's in Bi₂Se₃ by over half."], "caution": "Some of these results are doubtful; see the notes after them.", "values": {"sites": {"Sr": {"Vzz_1e21_V_per_m2": -0.56, "asymmetry": 0.0, "isotope": "87Sr", "quadrupole_coupling_size_MHz": 4.1, "highest_NQR_line_MHz": 0.684}, "Rh": {"Vzz_1e21_V_per_m2": -1.2, "asymmetry": 0.0}, "Ir": {"Vzz_1e21_V_per_m2": -3.91, "asymmetry": 0.0, "Vzz_axis": "along c (towards a neighbouring Ga)", "isotope": "191Ir", "quadrupole_coupling_size_MHz": 77.2, "highest_NQR_line_MHz": 38.6}, "Ga1": {"Vzz_1e21_V_per_m2": 6.23, "asymmetry": 0.0, "isotope": "69Ga", "quadrupole_coupling_size_MHz": 25.8, "highest_NQR_line_MHz": 12.9}, "Ga2": {"Vzz_1e21_V_per_m2": 0.22, "asymmetry": 0.0, "isotope": "69Ga", "quadrupole_coupling_size_MHz": 0.927, "highest_NQR_line_MHz": 0.464}}}, "structure": {"cell": {"a": 4.207, "c": 27.956}, "sites": [["Sr", "3a", 0, 0, 0], ["Rh", "6c", 0, 0, 0.2298], ["Ir", "3b", 0, 0, 0.5], ["Ga", "6c", 0, 0, 0.1334], ["Ga", "6c", 0, 0, 0.4084]], "relaxed_in": "r²SCAN", "starting_structure": "a calculated one from the Alexandria database"}, "ground_state": {"method": "r²SCAN", "program": "dft", "energy_above_hull_meV_per_atom": 88, "magnetic_order": "none"}, "notes_on_the_results": {"notes": ["By Löwdin's projections in the DFT code, Ir's d orbitals hold 8.14 electrons, and dxy + dx²−y² − (dxz + dyz)/2 − dz² is +0.04, with z along the axis of Vzz. These counts move charge from anions to cations, so they compare only between sites with like neighbours, and to about 0.03 electron. A positive imbalance makes Vzz more positive, but uneven p orbitals, which aren't counted, often outweigh it.", "The gradient at Ir is less sure than the known error says.", "At Sr, Rh, Ga1 and Ga2, a coarser mesh of k-points may change the gradient by up to a quarter, or by 0.04 × 10²¹ V/m² where it is small."]}, "run_times": {"this_property": ["r²SCAN single point with electric field gradients (8 atoms, 3,267 k-points): 51 s on 4 vCPUs (Intel Xeon).", "r²SCAN single point with electric field gradients on a coarser k-mesh as a check (8 atoms, 1,350 k-points): 49 s on 4 vCPUs (Intel Xeon).", "r²SCAN single point (8 atoms, 722 k-points): 54 s on 4 vCPUs (Intel Xeon).", "Together these used 10 vCPU-minutes."]}}